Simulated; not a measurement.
{"formula": "AgP15", "space_group": "P-1", "property": "point defect", "of": {"defect": "P vacancy", "site": ["P", "2i", 0.3667, 0.5488, 0.6286]}, "method": {"name": "HSE06 supercell at one k-point, with the atoms held where r²SCAN+rVV10 left them after a search in PBEsol, and corrected for its size", "program": "VASP 6.6.1, with our DFT code for the band gap and the permittivities, and pydefect 0.10.1 for the correction", "known_error": "This sort of defect wasn't checked systematically, but donors' levels deeper than 0.1 eV were 0.3 eV from measured ones on average, and anion vacancies' 0.5 eV."}, "notes": ["The remaining notes are on the crystal's structure and ground state.", "The gap in r²SCAN+rVV10 is typically 20 to 30% too narrow, by our tests."], "values": {"host_band_gap_eV": 1.65, "stable_charges": [1, -1], "further_charges_may_be_stable": true, "transition_levels": [{"charges": "+1/-1", "above_valence_band_eV": 1.11, "below_conduction_band_eV": 0.54}]}, "structure": {"cell": {"a": 6.986, "b": 8.995, "c": 11.19, "alpha": 100.17, "beta": 99.12, "gamma": 106.04}, "sites": [["Ag", "2i", 0.1678, 0.2754, 0.5006], ["P", "2i", 0.0398, 0.8372, 0.3475], ["P", "2i", 0.0568, 0.4525, 0.2275], ["P", "2i", 0.1099, 0.2362, 0.8538], ["P", "2i", 0.1206, 0.6519, 0.6434], ["P", "2i", 0.1682, 0.8271, 0.0722], ["P", "2i", 0.1813, 0.4949, 0.9027], ["P", "2i", 0.1966, 0.0773, 0.1479], ["P", "2i", 0.2446, 0.6856, 0.3464], ["P", "2i", 0.2684, 0.0797, 0.3506], ["P", "2i", 0.2797, 0.8825, 0.7758], ["P", "2i", 0.3667, 0.5488, 0.6286], ["P", "2i", 0.4111, 0.7758, 0.21], ["P", "2i", 0.459, 0.5674, 0.8262], ["P", "2i", 0.449, 0.9979, 0.651], ["P", "2i", 0.4857, 0.177, 0.095]], "relaxed_in": "r²SCAN+rVV10", "starting_structure": "a calculated one from the Materials Project"}, "ground_state": {"method": "r²SCAN+rVV10", "program": "our DFT code", "energy_above_hull_meV_per_atom": 6, "magnetic_order": "none"}, "notes_on_the_results": {"notes": ["Charges from +3 to −1 were calculated, in a supercell of 64 atoms whose images lie 9.7 Å apart. There, at one k-point, VASP relaxed 16 defect structures with PBEsol, and then, with r²SCAN+rVV10, the best at each charge that the defect held. A relaxation stops, often at its first step in the second functional, once it is predicted to gain under 4 meV more in the first or 8 meV in the second, and that gain is counted. One that runs out of steps may have up to 50 meV left. The size correction (after Kumagai and Oba) uses a static permittivity of 8.7 to 13.1 by axis. Of three sites it is on the one that is lowest at a charge of +1, by 0.98 and 1.74 eV in PBEsol. Its other charges were started only there, and on another site its levels may differ. Of the 15 sites that P has, only three were calculated.", "VASP then ran HSE06 on three of the defect's structures and on the perfect cell, with the atoms held. Those are the states that were stable in r²SCAN or might become so, and the hybrid hasn't tested any other charge. The valence-band top is the perfect cell's highest level, moved by r²SCAN's step from its k-point to the true top, and the gap of 1.6 eV is HSE06's by our DFT code.", "As the Fermi level rises through the gap, the defect's charge goes from +1 to −1. (+1/−1) lies 1.11 eV above the valence-band top and 0.54 eV below the conduction-band bottom. It takes more than one electron at once, but there the charge 0 lies 0.05 eV higher, so near that a negative U isn't shown.", "Counting from the valence-band top, the study from r²SCAN+rVV10's energies, in the same gap, has (+1/−1) at 0.95 eV.", "At a charge of +1, its 2 nearest P (at first 2.17 Å away) move about 0.45 Å inwards, and its nearest Ag (at first 2.50 Å away) moves about 0.5 Å outwards. At a charge of −1, its 2 nearest P (at first 2.17 Å away) move about 0.1 Å inwards, and its nearest Ag (at first 2.50 Å away) moves about 0.3 Å outwards."]}, "run_times": {"this_property": ["Our DFT code, r²SCAN single point (32 atoms, 18 k-points): 18 s on 4 vCPUs (Intel Xeon 6975P-C).", "Our DFT code, r²SCAN single point (32 atoms, 72 k-points): 4 s on one H100 GPU.", "Our DFT code, r²SCAN single point with band energies, 3 runs (32 atoms, 18 k-points): from 4 s (bands at 30 k-points) to 5 s (bands at 82 k-points) on one H100 GPU, summing to 14 s.", "Our DFT code, r²SCAN single point with band energies (32 atoms, 18 k-points, bands at 15 k-points): 47 s on 4 vCPUs (Intel Xeon 6975P-C).", "Our DFT code, r²SCAN single point with band energies, 2 runs (32 atoms): 8 s (18 k-points, bands at 15 k-points) and 19 s (30 k-points, bands at 4 k-points) on 16 vCPUs.", "Our DFT code, HSE06 single point with band energies (32 atoms, 18 k-points, bands at 4 k-points): 8.5 min on 32 vCPUs (Intel Xeon).", "Our DFT code, r²SCAN DFPT Γ-point phonons, permittivity and Born charges with their ground state (32 atoms, 48 k-points, 480-point k-mesh for the field's response in a reduced basis): 62 min on 32 vCPUs (AMD EPYC).", "pydefect, finite-size charge corrections, 17 runs: 2 to 4 s each on 4 vCPUs (Intel Xeon), summing to 48 s.", "Its runs, timed or not, include those on the perfect crystal, and the semilocal search for the defect's structures."]}}